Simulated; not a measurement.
{"series": "added H (1/2 for each (1×1) cell), on bare close-packed faces of the class: metal", "what_changes": "the material, and with it the slab's cell and thickness", "about": "These values are gathered from the members' own records, and the series may have further members that aren't given here. A pair of members is compared in the methods that have both. The methods disagree on it if two put it in opposite orders, each by more than any stated margin, and it's otherwise too close to tell if one is within that margin. Signs are counted likewise. A percentage is null where the mean size is within the margin. Agreement between methods doesn't show that they're right.", "quantities": [{"quantity": "the mean energy of 1/2 H₂(g) → H(surface), in eV", "methods_and_checks": [{"for": ["bare Ag(111), at 6.9 per nm²", "bare Al(111), at 7.3 per nm²", "bare Cu(111), at 9.1 per nm²", "bare Ir(111), at 7.9 per nm²", "bare Pd(111), at 7.6 per nm²", "bare Pt(111), at 7.5 per nm²", "bare Rh(111), at 8.0 per nm²", "bare Ru(0001), at 7.9 per nm²"], "about": "r²SCAN+rVV10, on the lowest structures that a search on learned potentials and DFT's relaxations found. A mean or a change counts from the starting surface. RPBE and rev-vdW-DF2 are single points on the r²SCAN+rVV10 structures and lattice, and of those only rev-vdW-DF2 has dispersion. The cell keeps the untreated lattice, so a modified layer can be strained. Energies have no zero-point, thermal or spin–orbit terms, and none is a barrier. Against measurements, r²SCAN+rVV10 overbound atoms on metals by a mean 12% of their bonds (28% for halogens), where RPBE erred by 5%, and its shifts of levels were off by 38%. Both missed our marks."}, {"for": ["bare Co(0001), at 9.5 per nm²", "bare Ni(111), at 9.6 per nm²"], "about": "r²SCAN+rVV10, on the lowest structures that a search on learned potentials and DFT's relaxations found. A mean or a change counts from the starting surface. The cell keeps the untreated lattice, so a modified layer can be strained. Energies have no zero-point, thermal or spin–orbit terms, and none is a barrier. Against measurements, r²SCAN+rVV10 overbound atoms on metals by a mean 12% of their bonds (28% for halogens), where RPBE erred by 5%, and its shifts of levels were off by 38%. Both missed our marks."}], "members": [{"member": "bare Ag(111), at 6.9 per nm²", "note": "The added atoms lie on the surface, and break none of its back bonds.", "r²SCAN+rVV10": 0.08, "RPBE": 0.32, "rev-vdW-DF2": 0.17}, {"member": "bare Al(111), at 7.3 per nm²", "note": "Back bonds broken in the cell: 8. Added atoms that lie beneath a neighbour: 3. Atoms other than H, N, O, S and halogens that lie over 1.2 Å from the starting places that they best match: 1 Al (up to 5.1 Å; 1 lifted by over 1.5 Å, and at most 2.6). New bonds among the surface's own atoms: 1 Al–Al.", "r²SCAN+rVV10": 0.09, "RPBE": 0.2, "rev-vdW-DF2": 0.08}, {"member": "bare Co(0001), at 9.5 per nm²", "note": "The added atoms lie on the surface, and break none of its back bonds.", "r²SCAN+rVV10": -0.61, "RPBE": -0.4, "rev-vdW-DF2": -0.56}, {"member": "bare Cu(111), at 9.1 per nm²", "note": "The added atoms lie on the surface, and break none of its back bonds.", "r²SCAN+rVV10": -0.36, "RPBE": -0.07, "rev-vdW-DF2": -0.21}, {"member": "bare Ir(111), at 7.9 per nm²", "note": "The added atoms lie on the surface, and break none of its back bonds.", "r²SCAN+rVV10": -0.6, "RPBE": -0.36, "rev-vdW-DF2": -0.49}, {"member": "bare Ni(111), at 9.6 per nm²", "note": "The added atoms lie on the surface, and break none of its back bonds. Its own record lists a doubt.", "r²SCAN+rVV10": -0.59, "RPBE": -0.39, "rev-vdW-DF2": -0.56}, {"member": "bare Pd(111), at 7.6 per nm²", "note": "The added atoms lie on the surface, and break none of its back bonds. Its own record lists a doubt.", "r²SCAN+rVV10": -0.61, "RPBE": -0.34, "rev-vdW-DF2": -0.52}, {"member": "bare Pt(111), at 7.5 per nm²", "note": "The added atoms lie on the surface, and break none of its back bonds. Its own record lists a doubt.", "r²SCAN+rVV10": -0.57, "RPBE": -0.36, "rev-vdW-DF2": -0.47}, {"member": "bare Rh(111), at 8.0 per nm²", "note": "The added atoms lie on the surface, and break none of its back bonds. Its own record lists a doubt.", "r²SCAN+rVV10": -0.62, "RPBE": -0.35, "rev-vdW-DF2": -0.51}, {"member": "bare Ru(0001), at 7.9 per nm²", "note": "The added atoms lie on the surface, and break none of its back bonds.", "r²SCAN+rVV10": -0.7, "RPBE": -0.44, "rev-vdW-DF2": -0.59}], "agreement": {"margin": 0.03, "RPBE against r²SCAN+rVV10": {"on_each_member's_sign": {"agree": 10, "disagree": 0}, "on_each_pair's_order": {"agree": 30, "disagree": 0, "too_close_to_tell": 15}, "mean_difference": 0.23, "mean_absolute_difference_as_percent_of_the_mean_size": 47.6, "mean_absolute_difference_in_changes_between_members_as_percent_of_their_mean_size": 19.1}, "rev-vdW-DF2 against r²SCAN+rVV10": {"on_each_member's_sign": {"agree": 10, "disagree": 0}, "on_each_pair's_order": {"agree": 30, "disagree": 0, "too_close_to_tell": 15}, "mean_difference": 0.083, "mean_absolute_difference_as_percent_of_the_mean_size": 17.6, "mean_absolute_difference_in_changes_between_members_as_percent_of_their_mean_size": 17.7}}}, {"quantity": "the change of the work function, in eV", "methods_and_checks": [{"for": ["bare Ag(111), at 6.9 per nm²", "bare Cu(111), at 9.1 per nm²", "bare Ir(111), at 7.9 per nm²", "bare Pd(111), at 7.6 per nm²", "bare Pt(111), at 7.5 per nm²", "bare Rh(111), at 8.0 per nm²", "bare Ru(0001), at 7.9 per nm²"], "about": "r²SCAN+rVV10, on the lowest structures that a search on learned potentials and DFT's relaxations found. A mean or a change counts from the starting surface. RPBE and rev-vdW-DF2 are single points on the r²SCAN+rVV10 structures and lattice, and of those only rev-vdW-DF2 has dispersion. The cell keeps the untreated lattice, so a modified layer can be strained. Energies have no zero-point, thermal or spin–orbit terms, and none is a barrier. Against measurements, r²SCAN+rVV10 overbound atoms on metals by a mean 12% of their bonds (28% for halogens), where RPBE erred by 5%, and its shifts of levels were off by 38%. Both missed our marks."}, {"for": ["bare Al(111), at 7.3 per nm²"], "about": "r²SCAN+rVV10, on the lowest structures that a search on learned potentials and DFT's relaxations found. A mean or a change counts from the starting surface. RPBE and rev-vdW-DF2 are single points on the r²SCAN+rVV10 structures and lattice, and of those only rev-vdW-DF2 has dispersion. The cell keeps the untreated lattice, so a modified layer can be strained. Energies have no zero-point, thermal or spin–orbit terms, and none is a barrier. Against measurements, r²SCAN+rVV10 overbound atoms on metals by a mean 12% of their bonds (28% for halogens), where RPBE erred by 5%, and its shifts of levels were off by 38%. Both missed our marks. A rebuilt layer's shift of levels depends on the structure that its search ended in, which all the methods share. In 76 such layers a second search moved it by a mean 22% (0.24 eV) in r²SCAN+rVV10, and by up to 2 eV, with a change of sign. It moved 78 plain overlayers' shifts by a mean 4%, and seven of those by 0.05 to 0.5 eV."}, {"for": ["bare Co(0001), at 9.5 per nm²", "bare Ni(111), at 9.6 per nm²"], "about": "r²SCAN+rVV10, on the lowest structures that a search on learned potentials and DFT's relaxations found. A mean or a change counts from the starting surface. The cell keeps the untreated lattice, so a modified layer can be strained. Energies have no zero-point, thermal or spin–orbit terms, and none is a barrier. Against measurements, r²SCAN+rVV10 overbound atoms on metals by a mean 12% of their bonds (28% for halogens), where RPBE erred by 5%, and its shifts of levels were off by 38%. Both missed our marks."}], "members": [{"member": "bare Ag(111), at 6.9 per nm²", "r²SCAN+rVV10": 0.23, "RPBE": 0.24, "rev-vdW-DF2": 0.17}, {"member": "bare Al(111), at 7.3 per nm²", "r²SCAN+rVV10": 0.08, "RPBE": 0.12, "rev-vdW-DF2": 0.12}, {"member": "bare Co(0001), at 9.5 per nm²", "r²SCAN+rVV10": -0.03, "RPBE": 0.02, "rev-vdW-DF2": 0.0}, {"member": "bare Cu(111), at 9.1 per nm²", "r²SCAN+rVV10": 0.0, "RPBE": 0.02, "rev-vdW-DF2": -0.02}, {"member": "bare Ir(111), at 7.9 per nm²", "r²SCAN+rVV10": -0.11, "RPBE": -0.08, "rev-vdW-DF2": -0.16}, {"member": "bare Ni(111), at 9.6 per nm²", "note": "Its own record lists a doubt.", "r²SCAN+rVV10": 0.22, "RPBE": 0.09, "rev-vdW-DF2": 0.05}, {"member": "bare Pd(111), at 7.6 per nm²", "note": "Its own record lists a doubt.", "r²SCAN+rVV10": 0.18, "RPBE": 0.14, "rev-vdW-DF2": 0.09}, {"member": "bare Pt(111), at 7.5 per nm²", "note": "Its own record lists a doubt.", "r²SCAN+rVV10": -0.38, "RPBE": -0.34, "rev-vdW-DF2": -0.44}, {"member": "bare Rh(111), at 8.0 per nm²", "note": "Its own record lists a doubt.", "r²SCAN+rVV10": 0.09, "RPBE": 0.07, "rev-vdW-DF2": 0.02}, {"member": "bare Ru(0001), at 7.9 per nm²", "r²SCAN+rVV10": 0.04, "RPBE": 0.07, "rev-vdW-DF2": 0.02}], "agreement": {"margin": 0.03, "RPBE against r²SCAN+rVV10": {"on_each_member's_sign": {"agree": 8, "disagree": 0, "too_close_to_tell": 2}, "on_each_pair's_order": {"agree": 36, "disagree": 1, "too_close_to_tell": 8}, "mean_difference": 0.003, "mean_absolute_difference_as_percent_of_the_mean_size": 30.1, "mean_absolute_difference_in_changes_between_members_as_percent_of_their_mean_size": 27.8}, "rev-vdW-DF2 against r²SCAN+rVV10": {"on_each_member's_sign": {"agree": 6, "disagree": 0, "too_close_to_tell": 4}, "on_each_pair's_order": {"agree": 34, "disagree": 2, "too_close_to_tell": 9}, "mean_difference": -0.047, "mean_absolute_difference_as_percent_of_the_mean_size": 44.9, "mean_absolute_difference_in_changes_between_members_as_percent_of_their_mean_size": 34.0}}}]}